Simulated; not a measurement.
{"formula": "NaSr3Be3(BO3)3F4", "space_group": "R3m", "property": "surface energy and band edges", "of": {"face": "(1 1 -2 0)", "terminations": ["O, with BeF at 0.16 Å, O at 0.33 Å and Sr at 0.76 Å beneath it as cut", "O, with NaSrBeBOF2 at 1.20 Å beneath it as cut"]}, "method": {"name": "r²SCAN on a slab", "program": "dft"}, "notes": ["The cut parts a slightly buckled plane of atoms, and a face that ends in the whole plane can have very different values.", "The slab's two sides differ, so its energy and stress are their means, and any pair of numbers is in the order of the terminations.", "The slab is bare and stoichiometric. A learned potential (PET-OMat) chose its cut.", "The remaining notes are on the crystal's structure and ground state.", "The gap in r²SCAN is typically 20 to 30% too narrow, by our tests."], "caution": "Some of these results are doubtful; see the notes after them.", "structure": {"cell": {"a": 10.506, "c": 8.373}, "sites": [["Na", "3a", 0, 0, 0.0003], ["Sr", "9b", 0.1308, 0.8692, 0.6671], ["Be", "9b", 0.242, 0.758, 0.9687], ["B", "9b", 0.1556, 0.8444, 0.1921], ["O", "9b", 0.2297, 0.7703, 0.1554], ["O", "18c", 0.0059, 0.2413, 0.2095], ["F", "3a", 0, 0, 0.2788], ["F", "9b", 0.2397, 0.7603, 0.4977]], "relaxed_in": "r²SCAN", "starting_structure": "a measured one from the Crystallography Open Database", "slab": {"atoms": 69, "thickness_A": 15.8, "surface_cell": {"a": 6.68, "b": 8.24, "gamma": 112.7}}}, "values": {"mean_surface_energy_J_per_m2": null, "ionisation_energy_eV": null, "electron_affinity_eV": null}, "ground_state": {"method": "r²SCAN", "program": "dft", "energy_above_hull_meV_per_atom": 44, "magnetic_order": "none"}, "notes_on_the_results": {"notes": ["As cut, the slab has an electric field inside, from a polar cut or from charge that passes between its sides, and it wasn't relaxed. Another termination of this face needn't have one. Such a field tilts a slab's levels, and makes its energy depend on its thickness. So its figures are unreliable, and none is given as a value.", "The cut breaks 11.8 Sr–O (2.64 to 3.00 Å), 3.9 Be–O (1.59 Å), 3.9 Sr–F (2.53 Å), 2.0 Be–F (1.67 Å) and 2.0 Na–F (2.22 Å) bonds per nm², for the two new faces together."], "on_the_method": {"known_error": "None applies, since it gives no value."}}, "run_times": {"this_property": ["The learned potential PET-OMat, first guess at the structure, which DFT may not use (23 atoms): 10 s on 4 vCPUs (AMD EPYC).", "The learned potential PET-OMat, screening and relaxations of candidate slabs, 5 runs (at most 128 atoms): from 2.2 min (1 face) to 13 min (12 faces) on 16 vCPUs, summing to 27 min.", "r²SCAN single point, 18 runs: from 17 s (46 atoms, 9 k-points, cell with vacuum) to 16 min (184 atoms, 36 k-points, cell with vacuum) on 16 vCPUs, summing to 62 min.", "r²SCAN single point, 5 runs (23 atoms): from 15 s (36 k-points) to 27 s (60 k-points) on 4 vCPUs (AMD EPYC), summing to 1.7 min.", "r²SCAN relaxation in a fixed cell (46 atoms, 6 k-points, cell with vacuum, 7 steps): 25 s on 16 vCPUs (AMD EPYC).", "r²SCAN single point with band energies (23 atoms, 3×3×3 k-mesh, bands at 1 k-point): 10 s on 4 vCPUs (AMD EPYC).", "HSE06 single point with band energies (23 atoms, 3×3×3 k-mesh, bands at 1 k-point): 16 s on 16 vCPUs (AMD EPYC).", "Together these used 24 vCPU-hours.", "These runs were for 8 cuts of its faces together."]}}